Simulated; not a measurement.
{"formula": "CaMgNbO4F", "space_group": "C2/c", "property": "band gap", "method": {"name": "HSE06, without phonons or spin–orbit coupling, but for the values that name the coupling", "program": "dft"}, "notes": ["Coordinates of k are in the reciprocal axes of the conventional cell."], "values": {"band_gap_eV": 6.35, "gap_type": "direct", "valence_top_at": "Γ", "conduction_bottom_at": "Γ", "least_direct_gap_eV": 6.35, "band_gap_with_spin_orbit_eV": 6.35}, "structure": {"cell": {"a": 6.978, "b": 9.179, "c": 7.374, "beta": 115.82}, "sites": [["Ca", "4e", 0, 0.3241, 0.25], ["Mg", "4a", 0, 0, 0], ["Nb", "4e", 0, 0.6857, 0.25], ["O", "8f", 0.1208, 0.2071, 0.6117], ["O", "8f", 0.1914, 0.4411, 0.9292], ["F", "4e", 0, 0.0777, 0.25]], "relaxed_in": "r²SCAN", "starting_structure": "a calculated one from the Open Quantum Materials Database"}, "ground_state": {"method": "r²SCAN", "program": "dft", "energy_above_hull_meV_per_atom": 61, "band_gap_eV": 5.36, "magnetic_order": "none"}, "notes_on_the_results": {"notes": ["The valence bands are as high at a point near k = (0, 0.29, 0), to within 0.01 eV.", "Spin–orbit coupling doesn't change the gap in r²SCAN on this structure, and so is taken not to change HSE06's."], "on_the_method": {"known_error": "In our tests on 35 oxides of early transition metals to which it gave over 4 eV, HSE06's gap was always wider than the measured one, mostly an edge of absorption, by 1.0 eV on average."}}, "run_times": {"this_property": ["HSE06 single point with band energies (16 atoms, 30 k-points, bands at 5 k-points): 14 s on 16 vCPUs (AMD EPYC).", "r²SCAN+SOC single point with band energies (16 atoms, 45 k-points, with a search for the band edges over many further k-points): 17 s on 16 vCPUs (AMD EPYC).", "Together these used 8.3 vCPU-minutes.", "Of these, the runs added for a study of the band edges with spin–orbit coupling (methods run: r²SCAN+SOC) used 4.5 vCPU-minutes.", "A calculation may also rest on runs that weren't added for it."]}}